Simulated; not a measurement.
{"property": "XPS core-level shifts at a defect", "host": "zinc-blende CdTe", "formula": "CdTe", "space_group": "F-43m", "defect": "an interstitial Te", "symbol": "Te_i(0)", "charge": 0, "series": ["Core-level shifts of the host's atoms around native defects in zinc-blende CdTe"], "method": "Every value is calculated by DFT, and not measured, in the plane-wave PAW program VASP 6.6.1. The cell has 216 sites, on a lattice from r²SCAN in our DFT code, with one mean-value k-point, a cutoff of 320 eV and the PAW files Cd and Te_GW. The start is the lowest state of this charge in an earlier search of many sites, shapes and spins, in r²SCAN and HSE06. Its relaxation is in the meta-GGA r²SCAN, as a closed shell. That state's bonds, charges and core levels are used to choose at most three atoms, within 5.5 Å of the defect. On that structure, r²SCAN, the screened hybrid HSE06 and the GGA PBEsol give each one's binding energy as the difference of two total energies (ΔSCF), without and with a whole core hole. Its electron leaves the cell, the valence electrons relax, and the atoms and the other core electrons are held. The hole has no spin, and there is no spin–orbit coupling. Such an energy holds a constant of the PAW file, so only its shift is given, from a reference in the same supercell. Our own code aligns each cell with the perfect one by its far atoms' core levels, and takes out the potential of a charged defect's images, as Kumagai and Oba's point charges (Phys. Rev. B 89, 195205) in the crystal's calculated static permittivity. Bader charges are from critic2, with the smooth valence density summed in the whole density's basins, so they can differ from all-electron ones. The warm-ups start from neutral atoms' density, which in a charged cell draws a harmless warning from VASP's mixer (BRMIX).", "definitions": "A positive shift is to a higher binding energy. It's that between two peaks of one sample, with one Fermi level, in the limit of few defects. A defect that moves the Fermi level also moves all the peaks together, which isn't counted. A charged defect's own potential is counted, with no screening by free carriers or by a nearby defect of the other sign. The initial-state part is from the Kohn–Sham core level in the ground state, and the screening part is the rest, which is negative where the electrons screen the hole better than at the reference. The final state is the one that an SCF with a closed shell reached, and there are no satellites, widths or intensities. Few atoms lie beside a dilute defect, so a shift doesn't show that its peak could be seen. A small v is a vacancy.", "lab_check": "This method missed its lab check, whose mark was a mean miss of 25%. On 36 shifts of a host's atom with one or two known bonds changed, r²SCAN's mean miss was 0.63 eV, or 56% of the measured shifts' mean size (59% in HSE06 and 52% in PBEsol). Of the 34 that were measured at 0.3 eV or more, it gave 33 the right sign and 1 almost no shift, but it gave the smaller shift of Si–H in silicon the wrong sign. All are lines of O, C, Si, Ge or As, so no metal's line was checked, and none was measured at a lone defect in a bulk crystal. They are of the same bond at a surface, at an interface or in a film, where its strain, screening and charge differ. Our shift was too large in 13 of the 14 where our defect was charged (mostly O–H), and too small in 15 of the 22 where it was neutral. On 6 shifts between two forms of a guest, mostly in heavily doped or implanted samples, r²SCAN's mean miss was 2.55 eV (89%), with every sign right. Most of that miss is from two shifts in SiO₂ between forms of opposite charge, which it made about 2.5 times too large.", "known_error": "In our tests in r²SCAN, a cell about twice as large moved 35 shifts at 16 charged defects by a mean 0.02 eV (1.5% of their mean size) and at most 0.08, and 12 shifts at 6 neutral ones by a mean 0.04 eV (6%) and at most 0.15, at a deep defect in silicon. A cutoff of 600 eV with harder PAW files for the light elements moved 20 shifts by a mean 0.01 eV (0.7%). Like atoms' core levels in the perfect cells differ by up to 0.04 eV, and mostly by under 0.01, so a shift of under 0.1 eV means little. Searching 47 defects again, with three times the random moves, found a state that was over 0.1 eV lower at 5 of their 154 stable charges (3%), all in oxides.", "lines": [{"line": "Te 3d", "atom": "Te2", "which": "part of the defect itself, on no site of Te's own or sharing one", "neighbours_in_r²SCAN": "1 Te at 2.75 Å and 2 Cd at 2.77 to 2.87 Å", "Bader_charge_in_r²SCAN_e": -0.37, "against": "the line of Te in the perfect crystal", "shift_eV": {"r²SCAN": -0.23, "HSE06": -0.21, "PBEsol": -0.26}, "agreement_between_methods": "The three methods agree on the sign. They span 0.05 eV, or 21% of their mean size.", "parts_in_r²SCAN_eV": {"initial_state": -0.21, "screening": -0.02}, "alignment_and_images_included_in_r²SCAN_eV": 0.04, "reference_sites_in_r²SCAN": [{"neighbours": "4 Cd at 2.84 Å", "Bader_charge_e": -0.6}]}, {"line": "Cd 3d", "atom": "Cd6", "which": "of the Cd at and around the defect, the one with the largest initial-state shift, which is on or near a site of its own, 2.9 Å from the nearest part of the defect", "neighbours_in_r²SCAN": "5 Te at 2.80 to 3.56 Å", "Bader_charge_in_r²SCAN_e": 0.62, "against": "the line of Cd in the perfect crystal", "shift_eV": {"r²SCAN": -0.09, "HSE06": -0.09, "PBEsol": -0.1}, "agreement_between_methods": "The three methods agree that it's within 0.1 eV of zero. They span 0.01 eV.", "parts_in_r²SCAN_eV": {"initial_state": -0.07, "screening": -0.02}, "alignment_and_images_included_in_r²SCAN_eV": 0.04, "reference_sites_in_r²SCAN": [{"neighbours": "4 Te at 2.84 Å", "Bader_charge_e": 0.6}]}], "structure_in_r²SCAN": {"shape": "One Te lies between the sites, with 1 Te at 2.75 Å and 2 Cd at 2.77 to 2.87 Å. One Te lies between the sites, with 1 Te at 2.75 Å and 2 Cd at 2.77 to 2.87 Å. A 4-fold site of Te is empty, 1.46 Å from the Te and 1.46 Å from the Te. Those two atoms are 2.75 Å apart.", "largest_force_eV_per_Å": 0.03, "triplet_above_the_closed_shell_at_this_structure_and_k_point_eV": 1.52, "nearest_and_most_shifted_atoms": {"columns": "atom, x, y and z (Å from the defect's middle), Bader charge (e), and initial-state shift (eV; Cd 3d and Te 3d) from its own site in the perfect crystal, or for one of the defect's own atoms from its reference", "rows": ["Te1 -1.167 -0.164 0.723 -0.37 -0.21", "Te2 1.167 -0.164 -0.722 -0.37 -0.21", "Cd3 1.905 2.276 -1.808 +0.57 -0.04", "Cd4 -1.908 2.275 1.808 +0.57 -0.04", "Cd5 2.001 -1.477 1.691 +0.62 -0.07", "Cd6 -2.001 -1.473 -1.693 +0.62 -0.07", "Te7 3.442 0.357 -3.387 -0.60 -0.07", "Te8 -3.444 0.357 3.387 -0.60 -0.07", "Te9 -3.496 -3.165 0.025 -0.59 -0.13", "Te10 3.497 -3.168 -0.026 -0.59 -0.14", "Te11 -0.069 -2.937 -3.232 -0.57 +0.02", "Te12 0.069 -2.938 3.233 -0.57 +0.02", "Cd13 4.953 -1.343 -1.661 +0.60 -0.01", "Cd14 -4.955 -1.343 1.660 +0.60 -0.01", "Cd15 -1.631 -1.289 4.835 +0.61 +0.00", "Cd16 1.629 -1.290 -4.836 +0.61 +0.00", "Te17 0.008 3.660 3.302 -0.58 +0.09", "Te18 -0.010 3.661 -3.303 -0.58 +0.09"]}, "primitive_cell_Å": ["3.2787 -3.2787 0.0000", "-3.2787 0.0000 -3.2787", "3.2787 3.2787 0.0000"], "supercell_matrix": [[-3, -6, -3], [-3, 0, 3], [-3, 0, -3]], "nearest_image_Å": 19.7}, "run_times": ["r²SCAN relaxation in VASP, with core levels and a triplet's single point (217 atoms): 2,706 s on 16 vCPUs (AMD EPYC).", "r²SCAN relaxation of the perfect cell in VASP, with core levels (216 atoms): 1,719 s on 16 vCPUs (AMD EPYC).", "r²SCAN single point in VASP, and its Bader charges in critic2, 2 runs (216 to 217 atoms): 1,565 to 2,111 s each on 16 vCPUs (AMD EPYC).", "r²SCAN single points without a core hole and with each, in VASP, from a semilocal warm-up, 3 runs (216 to 217 atoms): 1,744 to 4,147 s each on 16 vCPUs (AMD EPYC, Intel Xeon).", "HSE06 single point without a core hole, in VASP, from a semilocal warm-up, 2 runs (216 to 217 atoms): 5,432 to 7,000 s each on 16 vCPUs (AMD EPYC, Intel Xeon).", "HSE06 single point with a core hole, in VASP, from a semilocal warm-up, 4 runs (216 to 217 atoms): 4,794 to 8,454 s each on 16 vCPUs (AMD EPYC, Intel Xeon).", "PBEsol single points without a core hole and with each, in VASP, from a semilocal warm-up, 3 runs (216 to 217 atoms): 1,318 to 2,465 s each on 16 vCPUs (AMD EPYC, Intel Xeon).", "PBEsol single point without a core hole, in VASP, from a semilocal warm-up (216 atoms): 646 s on 16 vCPUs (Intel Xeon)."]}